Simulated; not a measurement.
{"formula": "TlPaBr6", "space_group": "R-3", "property": "band gap", "method": {"name": "HSE06, without phonons or spin–orbit coupling, but for the values that name the coupling", "program": "dft", "known_error": "In our three tests on gaps that end in an empty f level, HSE06 without spin–orbit coupling lay 0 to 1.1 eV above the measured optical gap."}, "notes": ["The change that spin–orbit coupling makes to the gap is from HSE06 made self-consistent with it.", "In our tests on five halides of Tl or Pb, HSE06's gap with the coupling was 0.4 to 1.0 eV narrower than the measured one.", "The remaining notes are on the crystal's structure and ground state.", "Few compounds of Pa have been made, so a missing competing phase is likelier than usual."], "values": {"band_gap_eV": 3.04, "gap_type": "direct", "valence_top_at": "Γ", "conduction_bottom_at": "Γ", "least_direct_gap_eV": 3.04, "band_gap_with_spin_orbit_eV": 2.82, "least_direct_gap_with_spin_orbit_eV": 2.82}, "structure": {"cell": {"a": 7.151, "c": 19.772}, "sites": [["Tl", "3a", 0, 0, 0], ["Pa", "3b", 0, 0, 0.5], ["Br", "18f", -0.0015, 0.3867, 0.0885]], "relaxed_in": "r²SCAN+rVV10", "starting_structure": "a calculated one from the Alexandria database"}, "ground_state": {"method": "r²SCAN+rVV10", "program": "dft", "energy_above_hull_meV_per_atom": 0, "band_gap_eV": 1.98, "band_gap_with_spin_orbit_eV": 1.81, "magnetic_order": "none"}, "run_times": {"this_property": ["HSE06 single point with band energies, 2 runs (8 atoms): 30 s (16 k-points, bands at 2 k-points) and 71 s (50 k-points, bands at 3 k-points) on 16 vCPUs (AMD EPYC).", "HSE06+SOC single point with band energies (8 atoms, 16 k-points, bands at 2 k-points): 97 s on 16 vCPUs (AMD EPYC).", "Together these used 53 vCPU-minutes."]}}